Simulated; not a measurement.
{"formula": "YScV2O8", "space_group": "I-4m2", "property": "electric field gradients and quadrupole couplings", "method": {"name": "r²SCAN", "program": "dft", "known_error": "In our tests on 74 crystals, 83 quadrupole couplings of various elements lay typically 10% from the measured ones, and within 25% four times in five, though small ones can be far off."}, "notes": ["The gradients are for atoms at rest. Vzz is the tensor's principal value of largest size. A coupling is the size of eQVzz/h, for the isotope's tabulated quadrupole moment Q (Stone, IAEA, INDC(NDS)-0833, 2021). A site's number counts its element's sites in the structure's order.", "The remaining notes are on the crystal's structure and ground state.", "In our tests on thirteen oxides of pentavalent V, the gap in r²SCAN was from 13% narrower than the measured one to 30% wider, and more often wider."], "caution": "Some of these results are doubtful; see the notes after them.", "structure": {"cell": {"a": 6.968, "c": 6.186}, "sites": [["Y", "2a", 0, 0, 0], ["Sc", "2c", 0, 0.5, 0.25], ["V", "2b", 0, 0, 0.5], ["V", "2d", 0, 0.5, 0.75], ["O", "8i", 0.1923, 0, 0.6717], ["O", "8i", 0.3169, 0, 0.0685]], "relaxed_in": "r²SCAN", "starting_structure": "a calculated one, made by putting other elements into a structure from the Materials Project or the Crystallography Open Database and relaxing it with the learned potential PET-OMat"}, "values": {"sites": {"Y": {"Vzz_1e21_V_per_m2": 7.8, "asymmetry": 0.0}, "Sc": {"Vzz_1e21_V_per_m2": 2.17, "asymmetry": 0.0, "isotope": "45Sc", "quadrupole_coupling_size_MHz": 11.5, "highest_NQR_line_MHz": 2.47}, "V1": {"Vzz_1e21_V_per_m2": -2.0, "asymmetry": 0.0, "Vzz_axis": "along c", "isotope": "51V", "quadrupole_coupling_size_MHz": 2.51, "highest_NQR_line_MHz": 0.538}, "V2": {"Vzz_1e21_V_per_m2": -5.57, "asymmetry": 0.0, "Vzz_axis": "along c", "isotope": "51V", "quadrupole_coupling_size_MHz": 7.01, "highest_NQR_line_MHz": 1.5}, "O1": {"Vzz_1e21_V_per_m2": 2.4, "asymmetry": 0.71, "isotope": "17O", "quadrupole_coupling_size_MHz": 1.49, "highest_NQR_line_MHz": 0.413}, "O2": {"Vzz_1e21_V_per_m2": -1.98, "asymmetry": 1.0, "isotope": "17O", "quadrupole_coupling_size_MHz": 1.22, "highest_NQR_line_MHz": 0.324}}}, "ground_state": {"method": "r²SCAN", "program": "dft", "energy_above_hull_meV_per_atom": 17, "magnetic_order": "none"}, "notes_on_the_results": {"notes": ["By Löwdin's projections, V1's d orbitals hold 3.28 electrons, and dxy + dx²−y² − (dxz + dyz)/2 − dz² is +0.01, with z along the axis of Vzz; V2's d orbitals hold 3.27 electrons, and dxy + dx²−y² − (dxz + dyz)/2 − dz² is −0.01, with z along the axis of Vzz. These counts move charge from anions to cations, so they compare only between sites with like neighbours, and to about 0.03 electron. A positive imbalance makes Vzz more positive, but uneven p orbitals, which aren't counted, often outweigh it.", "Where the asymmetry is near 1, Vzz's sign and axis say little."]}, "run_times": {"this_property": ["r²SCAN single point with electric field gradients (12 atoms, 256 k-points): 13 s on 4 vCPUs (AMD EPYC).", "r²SCAN single point (12 atoms, 256 k-points): 11 s on 4 vCPUs (AMD EPYC).", "Together these used 96 vCPU-seconds."]}}